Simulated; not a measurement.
{"formula": "MgNi3Zn4", "space_group": "P4/mmm", "property": "relaxed structure and formation energy", "method": {"name": "r²SCAN", "program": "dft", "known_error": "On alloys and other crystals with few anions or none in our tests, it missed measured formation enthalpies by 0.05 eV per atom and volumes by 1.5% on average. Its competing phases and elements may have used any of our builds. Put on one zero, their energies agreed within 0.13 meV per atom in nine of ten, but about one magnetic run in fifty ended in another state."}, "notes": ["A learned potential took the relaxation's first steps, and DFT finished it. No distortion of lower symmetry was looked for, except any that an order of spins or orbitals brings, so the crystal may be unstable against one.", "The hull is built from a list of measured and predicted phases of these elements, in the same method. Most of those were relaxed by a learned potential and then loosely by DFT, which in a few left the potential's cell as it was.", "In our tests the cohesive energies of 22 transition metals missed by 0.4 eV per atom on average, and a compound carries its elements' errors in proportion.", "The states at the Fermi level are averaged over about 0.1 eV.", "A label such as Ni1 counts that element's sites, in the structure's order.", "The formation energy is relative to hcp Mg, ferromagnetic fcc Ni and hcp Zn.", "Our list of phases has no other structure of this formula, so none was compared."], "structure": {"cell": {"a": 3.789, "c": 7.051}, "sites": [["Mg", "1a", 0, 0, 0], ["Ni", "1b", 0, 0, 0.5], ["Ni", "1c", 0.5, 0.5, 0], ["Ni", "1d", 0.5, 0.5, 0.5], ["Zn", "4i", 0, 0.5, 0.2714]], "relaxed_in": "r²SCAN", "before_relaxation": {"source": "a calculated one from the Alexandria database", "space_group": "P4/mmm", "cell": {"a": 3.883, "c": 6.994}, "sites": [["Mg", "1a", 0, 0, 0], ["Ni", "1b", 0, 0, 0.5], ["Ni", "1c", 0.5, 0.5, 0], ["Ni", "1d", 0.5, 0.5, 0.5], ["Zn", "4i", 0, 0.5, 0.2707]]}}, "values": {"formation_energy_eV_per_atom": -0.186, "energy_above_hull_meV_per_atom": 67, "cohesive_energy_eV_per_atom": 2.88, "band_gap_eV": 0.0, "states_at_fermi_level_per_eV_per_atom": 0.42, "unenhanced_sommerfeld_coefficient_mJ_per_K2_per_mol_of_atoms": 0.98, "density_g_per_cm3": 7.58, "volume_Å3_per_atom": 12.66, "magnetic_order": "none", "dimensions_of_bonding": 3, "is_polar": false, "nearest_neighbours_Å": {"Ni–Zn": 2.49, "Mg–Ni": 2.68}, "neighbours": {"Mg": "4 Ni at 2.68 Å and 8 Zn at 2.69 Å [cuboctahedron]", "Ni1": "8 Zn at 2.49 Å and 4 Ni at 2.68 Å [cuboctahedron]", "Ni2": "4 Mg at 2.68 Å and 8 Zn at 2.69 Å [cuboctahedron]", "Ni3": "8 Zn at 2.49 Å and 4 Ni at 2.68 Å [cuboctahedron]", "Zn": "6 Ni (4 at 2.49 and 2 at 2.69 Å), 4 Zn at 2.68 Å and 2 Mg at 2.69 Å [cuboctahedron]"}, "shortest_distances_of_other_pairs_Å": {"Mg–Mg": 3.79}, "lowest_mixture_of_other_formulas": [{"formula": "NiZn", "space_group": "P4/mmm", "share_of_atoms": 0.625, "formation_energy_eV_per_atom": -0.254, "structure_is_from": "the Materials Project"}, {"formula": "Mg2NiZn3", "space_group": "R-3m", "share_of_atoms": 0.375, "formation_energy_eV_per_atom": -0.253, "structure_is_from": "Alexandria"}], "energy_above_that_mixture_meV_per_atom": 67}, "notes_on_the_results": {"notes": ["No lower state came from starting with parallel or opposed spins."]}, "run_times": {"relaxation_and_ground_state": ["The learned potential PET-OMat, first guess at the structure, which DFT may not use (8 atoms): 11 s on 4 vCPUs (AMD EPYC).", "r²SCAN single point, 12 runs: from 4 s (8 atoms, 392 k-points, light settings) to 28 s (16 atoms, 150 k-points, spin-polarised, light settings) on 4 vCPUs, summing to 2.5 min.", "r²SCAN single point (16 atoms, 200 k-points, spin-polarised, light settings): 14 s on 16 vCPUs (AMD EPYC).", "r²SCAN relaxation (8 atoms, 384 k-points, 5 steps): 13 s on 4 vCPUs (Intel Xeon).", "r²SCAN single point with band energies (8 atoms, 432 k-points, bands at 205 k-points): 21 s on 4 vCPUs (Intel Xeon).", "Together these used 17 vCPU-minutes."]}}